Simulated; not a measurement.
{"formula": "Mg6Pd10Ag", "space_group": "P-31m", "property": "optical response and colour of a metal", "method": {"name": "r²SCAN", "program": "dft", "known_error": "In our tests on 21 metals, its reflectance near 633 nm missed the measured one by 4 percentage points in the median, but by 19 to 28 in copper, TiN and AuAl₂, and in an earlier test by 38 in VN."}, "notes": ["The spectrum is that of independent particles, without local fields or spin–orbit coupling. The free electrons' damping isn't calculated, but taken as 0.1 eV. The transitions between bands are smeared by 0.1 eV, and their lifetimes, which would smooth peaks and dips, are left out.", "A reflectance is a flat surface's at normal incidence, and the colour is that of its mirror reflection in daylight. They and ε are means over polarisations. The film is free-standing and has that mean ε, and the sunlight is AM1.5G. The sphere is far smaller than the wavelength, and a value for a range is a mean over photon energy.", "The lowest plasmon is taken as the first energy at which ε₁ rises through zero with an ε₂ under 2, or under 5 if that zero is sharp. The strongest peak of energy loss can lie far higher."], "values": {"unscreened_plasma_energy_of_free_electrons_eV": 5.03, "least_unscreened_plasma_energy_over_polarisations_eV": 4.62, "polarisation_of_plasmon_and_onset": "across c", "lowest_plasmon_eV": 6.94, "interband_onset_eV": null, "reflectance_percent": {"450 nm": 53, "550 nm": 58, "633 nm": 61, "650 nm": 62}, "permittivity_at_633_nm": {"ε1": -7.8, "ε2": 15}, "interband_ε2": {"0.5 eV": 56, "0.75 eV": 47, "1 eV": 31, "1.25 eV": 26, "1.5 eV": 19, "2 eV": 14, "3 eV": 9.0, "5 eV": 4.3}, "plasmonic_quality_−ε1/ε2_at_633_nm": 0.53, "colour_CIELAB": {"L*": 81, "a*": 1, "b*": 4, "C*": 4}, "sunlight_absorbed_by_an_opaque_piece_percent": 34, "daylight_through_a_10_nm_film_percent": 31, "width_of_hyperbolic_range_eV": 0.0, "absorption_of_a_small_sphere_in_water_um2_per_um3": {"400 to 700 nm": 23, "700 to 1350 nm": 5.2}, "mean_interband_ε2_from_800_to_2500_nm": 34}, "structure": {"cell": {"a": 7.583, "c": 5.415}, "sites": [["Mg", "6k", 0.3631, 0, 0.2029], ["Pd", "2c", "1/3", "2/3", 0], ["Pd", "2d", "1/3", "2/3", 0.5], ["Pd", "6k", 0.298, 0, 0.6848], ["Ag", "1a", 0, 0, 0]], "relaxed_in": "r²SCAN", "starting_structure": "a calculated one from the Alexandria database"}, "ground_state": {"method": "r²SCAN", "program": "dft", "energy_above_hull_meV_per_atom": 81, "magnetic_order": "none"}, "notes_on_the_results": {"notes": ["The free electrons' plasma energy is 5.03 eV (5.2 across c and 4.6 along c). The plasmon is given for light polarised across c, where the crystal conducts best. With the transitions between bands, the lowest plasmon lies at 6.94 eV, where that polarisation's ε₁ rises through zero and ε₂, with the free electrons' part, is 2.0. By axis, the lowest plasmons are: 6.94 eV across c and none under 8 eV (a zero at 6.93 eV is too damped) along c.", "For light polarised across c, the ε₂ of the transitions between bands is already over 1 at 0.3 eV, the lowest energy that is looked at, so no onset is given. A clear window, in which it stays under 1 just above the plasmon, is looked for only where the plasmon lies under 5 eV.", "At 633 nm, depending on the polarisation, it reflects 60% across c and 64% along c, a contrast of 3 points by the unrounded values.", "The absorption of a small sphere of it in water has no strong, clear peak between 0.5 and 5 eV, but rises to 110 μm² per μm³ by 5 eV. The sphere's plasmon needs ε₁ near −3.5 and a small ε₂."]}, "run_times": {"this_property": ["r²SCAN single point with independent-particle optics (17 atoms, 288 k-points, 262 bands, k·p interpolation between the k-points): 7.6 min on 4 vCPUs (Intel Xeon)."]}}